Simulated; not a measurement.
{"formula": "C8H8N2O", "space_group": "P-1", "property": "refractive index and optical absorption", "method": {"name": "r²SCAN+rVV10 by independent particles, moved to HSE06's gap, without excitons, local fields, phonons or spin–orbit coupling", "program": "dft", "known_error": "In our tests on three crystals of molecules or rare-gas atoms the refractive index was 6 to 9% too high, partly because their relaxed cells are denser than the measured ones."}, "notes": ["Local fields, which are strong in a molecule or a molecular ion, would lower the index most along its bonds, and can halve the birefringence, though they hardly changed a carbonate's.", "The onsets rest on HSE06's gap, which is too narrow in such crystals, and leave out excitons, which lower a real edge and so take back much of that error, or reverse it. In our two tests, that gap lay 0.3 and 0.4 eV above the measured edge of absorption.", "Coordinates of k are in the reciprocal axes of the conventional cell.", "The remaining notes are on the crystal's structure and ground state.", "In a crystal of molecules, the gap in r²SCAN+rVV10 was typically 35 to 45% narrower than by G₀W₀ in our tests."], "values": {"refractive_index_at_long_wavelengths": 1.82, "electronic_permittivity": 3.3, "refractive_index_at_589_nm": 1.89, "refractive_index_at_589_nm_by_polarisation": {"at 32° from a": 1.53, "at 27° from c": 1.9, "at 27° from b": 2.17}, "birefringence_at_long_wavelengths": 0.537, "birefringence_at_589_nm": 0.643, "abbe_number": 15, "onset_of_direct_absorption_at_1_per_μm_eV": 3.67, "onset_above_band_gap_eV": 0.24, "onset_of_direct_absorption_at_10_per_μm_eV": 3.81, "direct_absorption_at_589_nm_per_μm": 0, "efficiency_of_an_ideal_solar_cell_0.5_μm_thick_by_direct_absorption_percent": 0.6}, "structure": {"cell": {"a": 3.798, "b": 7.207, "c": 12.555, "alpha": 77.67, "beta": 89.58, "gamma": 90.12}, "sites": [["C", "2i", 0.0142, 0.1612, 0.3776], ["C", "2i", 0.0226, 0.4419, 0.2179], ["C", "2i", 0.0323, 0.7211, 0.0592], ["C", "2i", 0.0705, 0.6404, 0.6764], ["C", "2i", 0.0655, 0.369, 0.8262], ["C", "2i", 0.2487, 0.2664, 0.7609], ["C", "2i", 0.3509, 0.351, 0.6509], ["C", "2i", 0.3534, 0.0774, 0.8031], ["H", "2i", 0.1688, 0.856, 0.0551], ["H", "2i", 0.1521, 0.1592, 0.4539], ["H", "2i", 0.1662, 0.3579, 0.1704], ["H", "2i", 0.1751, 0.0936, 0.3249], ["H", "2i", 0.2014, 0.2453, 0.9917], ["H", "2i", 0.2007, 0.6289, 0.0229], ["H", "2i", 0.2273, 0.9221, 0.602], ["H", "2i", 0.3256, 0.6038, 0.5368], ["O", "2i", 0.4777, 0.7301, 0.411], ["N", "2i", 0.2475, 0.5372, 0.6154], ["N", "2i", 0.4448, 0.9239, 0.84]], "relaxed_in": "r²SCAN+rVV10", "starting_structure": "a measured one from the Crystallography Open Database"}, "ground_state": {"method": "r²SCAN+rVV10", "program": "dft", "energy_above_hull_meV_per_atom": 171, "magnetic_order": "none"}, "notes_on_the_results": {"notes": ["Every transition is moved up by 0.75 eV, which makes the least direct gap 3.67 eV, as in HSE06. The band gap in HSE06 is 3.44 eV, and without phonons nothing is absorbed between the two.", "The transition across r²SCAN+rVV10's least direct gap, at a point near k = (0.5, 0.06, −0.08), is weak: its Kane energy 2|p|²/m is 0.25 eV, as a mean over polarisations. The first transition at that point whose mean Kane energy is 1 eV or more lies 0.19 eV higher.", "Some polarisation reaches 1 per μm at 3.67 eV, and at 3.86 eV all of them do, a spread of 0.19 eV. The first polarisation lies at 33° from b and the last at 11° from a, 85° apart.", "Up to 11 eV, the mean ε₂, smoothed by 0.1 eV, has peaks of 5.3 at 4.1 eV, 4.2 at 5.5 eV, 3.0 at 7.1 eV and 3.4 at 9.0 eV.", "The remaining notes are on the crystal's structure and ground state.", "Its volume ends 9% smaller than in the measured structure from which it began. The calculation leaves out thermal and zero-point expansion."]}, "run_times": {"this_property": ["HSE06 single point with band energies (38 atoms, 30 k-points, bands at 8 k-points): 23 s on 16 vCPUs (AMD EPYC).", "r²SCAN+rVV10 single point with independent-particle optics (38 atoms, 56 k-points, 28-point k-mesh for the optics, 142 bands, k·p interpolation between the k-points): 26 s on 16 vCPUs (AMD EPYC).", "r²SCAN+rVV10 single point with independent-particle optics (38 atoms, 56 k-points, 1 k-point for the optics, 52 empty bands): 18 s on 16 vCPUs (AMD EPYC).", "Together these used 18 vCPU-minutes."]}}